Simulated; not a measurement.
{"formula": "C13H9Cl2N5", "space_group": "P-1", "property": "electric field gradients and quadrupole couplings", "method": {"name": "r²SCAN+rVV10", "program": "dft", "known_error": "In our tests on 74 crystals, 83 quadrupole couplings of various elements lay typically 10% from the measured ones, and within 25% four times in five, though small ones can be far off."}, "notes": ["The gradients are for atoms at rest. Vzz is the tensor's principal value of largest size. A coupling is the size of eQVzz/h, for the isotope's tabulated quadrupole moment Q (Stone, IAEA, INDC(NDS)-0833, 2021). A site's number counts its element's sites in the structure's order.", "Our tests had no ²H, and no ¹⁴N in a molecule. Where water or a CH₃, NH₃ or NH₄ group turns, a measured coupling is an average, and can be far smaller.", "The remaining notes are on the crystal's structure and ground state.", "In a crystal of molecules, the gap in r²SCAN+rVV10 was typically 35 to 45% narrower than by G₀W₀ in our tests."], "caution": "Some of these results are doubtful; see the notes after them.", "structure": {"cell": {"a": 7.117, "b": 9.721, "c": 9.872, "alpha": 80.91, "beta": 69.21, "gamma": 78.13}, "sites": [["C", "2i", 0.0256, 0.3185, 0.122], ["C", "2i", 0.0345, 0.8129, 0.0414], ["C", "2i", 0.0904, 0.2109, 0.0304], ["C", "2i", 0.1228, 0.1188, 0.579], ["C", "2i", 0.1637, 0.5947, 0.8582], ["C", "2i", 0.1861, 0.9836, 0.634], ["C", "2i", 0.2227, 0.7274, 0.0227], ["C", "2i", 0.2212, 0.2291, 0.5765], ["C", "2i", 0.2864, 0.6192, 0.9323], ["C", "2i", 0.3447, 0.9576, 0.6905], ["C", "2i", 0.3801, 0.2039, 0.6325], ["C", "2i", 0.4177, 0.438, 0.6907], ["C", "2i", 0.4388, 0.0685, 0.6922], ["H", "2i", 0.016, 0.1025, 0.888], ["H", "2i", -0.0033, 0.1399, 0.5379], ["H", "2i", 0.1129, 0.8964, 0.6338], ["H", "2i", 0.111, 0.4492, 0.7499], ["H", "2i", 0.1771, 0.334, 0.5296], ["H", "2i", 0.2386, 0.1465, 0.0161], ["H", "2i", 0.3205, 0.7444, 0.0792], ["H", "2i", 0.394, 0.8526, 0.7344], ["H", "2i", 0.4327, 0.5528, 0.9172], ["N", "2i", 0.2223, 0.4824, 0.7715], ["N", "2i", 0.2634, 0.5788, 0.4262], ["N", "2i", 0.3125, 0.6911, 0.4477], ["N", "2i", 0.4248, 0.4952, 0.3416], ["N", "2i", 0.4842, 0.3148, 0.6279], ["Cl", "2i", 0.1808, 0.3491, 0.2116], ["Cl", "2i", 0.3744, 0.9619, 0.2276]], "relaxed_in": "r²SCAN+rVV10", "starting_structure": "a measured one from the Crystallography Open Database"}, "values": {"sites": {"C1": {"Vzz_1e21_V_per_m2": 3.04, "asymmetry": 0.95}, "C2": {"Vzz_1e21_V_per_m2": 2.75, "asymmetry": 0.1}, "C3": {"Vzz_1e21_V_per_m2": 2.46, "asymmetry": 0.34}, "C4": {"Vzz_1e21_V_per_m2": 3.17, "asymmetry": 0.12}, "C5": {"Vzz_1e21_V_per_m2": -2.59, "asymmetry": 0.22}, "C6": {"Vzz_1e21_V_per_m2": 3.26, "asymmetry": 0.11}, "C7": {"Vzz_1e21_V_per_m2": 2.88, "asymmetry": 0.1}, "C8": {"Vzz_1e21_V_per_m2": 3.02, "asymmetry": 0.33}, "C9": {"Vzz_1e21_V_per_m2": 2.45, "asymmetry": 0.37}, "C10": {"Vzz_1e21_V_per_m2": 2.7, "asymmetry": 0.34}, "C11": {"Vzz_1e21_V_per_m2": 2.48, "asymmetry": 0.97}, "C12": {"Vzz_1e21_V_per_m2": -1.45, "asymmetry": 0.24}, "C13": {"Vzz_1e21_V_per_m2": -3.27, "asymmetry": 0.81}, "H1": {"Vzz_1e21_V_per_m2": 2.87, "asymmetry": 0.06, "isotope": "2H", "quadrupole_coupling_size_MHz": 0.198, "highest_NQR_line_MHz": 0.152}, "H2": {"Vzz_1e21_V_per_m2": 2.85, "asymmetry": 0.06, "isotope": "2H", "quadrupole_coupling_size_MHz": 0.197, "highest_NQR_line_MHz": 0.151}, "H3": {"Vzz_1e21_V_per_m2": 2.87, "asymmetry": 0.06, "isotope": "2H", "quadrupole_coupling_size_MHz": 0.198, "highest_NQR_line_MHz": 0.152}, "H4": {"Vzz_1e21_V_per_m2": 3.53, "asymmetry": 0.22, "isotope": "2H", "quadrupole_coupling_size_MHz": 0.244, "highest_NQR_line_MHz": 0.197}, "H5": {"Vzz_1e21_V_per_m2": 2.76, "asymmetry": 0.07, "isotope": "2H", "quadrupole_coupling_size_MHz": 0.191, "highest_NQR_line_MHz": 0.146}, "H6": {"Vzz_1e21_V_per_m2": 2.86, "asymmetry": 0.06, "isotope": "2H", "quadrupole_coupling_size_MHz": 0.198, "highest_NQR_line_MHz": 0.152}, "H7": {"Vzz_1e21_V_per_m2": 2.88, "asymmetry": 0.07, "isotope": "2H", "quadrupole_coupling_size_MHz": 0.199, "highest_NQR_line_MHz": 0.153}, "H8": {"Vzz_1e21_V_per_m2": 2.84, "asymmetry": 0.07, "isotope": "2H", "quadrupole_coupling_size_MHz": 0.196, "highest_NQR_line_MHz": 0.15}, "H9": {"Vzz_1e21_V_per_m2": 2.9, "asymmetry": 0.08, "isotope": "2H", "quadrupole_coupling_size_MHz": 0.2, "highest_NQR_line_MHz": 0.154}, "N1": {"Vzz_1e21_V_per_m2": -10.3, "asymmetry": 0.26, "isotope": "14N", "quadrupole_coupling_size_MHz": 5.09, "highest_NQR_line_MHz": 4.15}, "N2": {"Vzz_1e21_V_per_m2": -9.65, "asymmetry": 0.33, "isotope": "14N", "quadrupole_coupling_size_MHz": 4.77, "highest_NQR_line_MHz": 3.97}, "N3": {"Vzz_1e21_V_per_m2": -8.67, "asymmetry": 0.92, "isotope": "14N", "quadrupole_coupling_size_MHz": 4.29, "highest_NQR_line_MHz": 4.2}, "N4": {"Vzz_1e21_V_per_m2": -7.85, "asymmetry": 0.82, "isotope": "14N", "quadrupole_coupling_size_MHz": 3.88, "highest_NQR_line_MHz": 3.71}, "N5": {"Vzz_1e21_V_per_m2": -7.88, "asymmetry": 0.29, "isotope": "14N", "quadrupole_coupling_size_MHz": 3.89, "highest_NQR_line_MHz": 3.2}, "Cl1": {"Vzz_1e21_V_per_m2": 35.2, "asymmetry": 0.1, "Vzz_axis": "towards a neighbouring C", "isotope": "35Cl", "quadrupole_coupling_size_MHz": 69.5, "highest_NQR_line_MHz": 34.8}, "Cl2": {"Vzz_1e21_V_per_m2": 35.8, "asymmetry": 0.15, "Vzz_axis": "towards a neighbouring C", "isotope": "35Cl", "quadrupole_coupling_size_MHz": 70.8, "highest_NQR_line_MHz": 35.5}}}, "ground_state": {"method": "r²SCAN+rVV10", "program": "dft", "energy_above_hull_meV_per_atom": 361, "magnetic_order": "none"}, "notes_on_the_results": {"notes": ["By Löwdin's projections, Cl1's p orbital along the axis of Vzz holds 1.26 electrons, and the two across it 1.93 each on average; Cl2's p orbital along the axis of Vzz holds 1.27 electrons, and the two across it 1.93 each on average. These counts move charge from anions to cations, so they compare only between sites with like neighbours, and to about 0.03 electron. In our tests such counts followed large changes of a gradient, but not always those of about 10%.", "Where the asymmetry is near 1, Vzz's sign and axis say little.", "The remaining notes are on the crystal's structure and ground state.", "Its volume ends 7% smaller than in the measured structure from which it began. The calculation leaves out thermal and zero-point expansion."]}, "run_times": {"this_property": ["r²SCAN+rVV10 single point with electric field gradients (58 atoms, 72 k-points): 22 s on 16 vCPUs (AMD EPYC).", "r²SCAN+rVV10 single point (58 atoms, 72 k-points): 31 s on 16 vCPUs (AMD EPYC).", "Together these used 14 vCPU-minutes."]}}